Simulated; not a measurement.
{"formula": "KMgF3", "space_group": "Pm-3m", "property": "the elastic constants, and the bulk, shear and Young's moduli", "method": {"name": "small strains, starting from the crystal as relaxed in optB88-vdW", "program": "VASP 6.6.1", "run_in": "optB88-vdW", "as_run": ["VASP strained the relaxed crystal, in optB88-vdW."], "in_general": "The cell is strained slightly along each independent direction, its atoms are relaxed, and the elastic constants are read from the stresses, in the ground state's own method and magnetic order. The moduli are Hill's means for a dense polycrystal at 0 K. They say how a perfect crystal gives at first, and nothing of when it yields or breaks. Our DFT code, VASP or ABINIT gives the forces and stresses, and our own scripts fit the constants to them. Outside our DFT code they also relax the atoms, and they correct VASP's stress for its cutoff."}, "notes": ["VASP strained the relaxed crystal, in optB88-vdW."], "values": {"bulk_modulus_in_GPa": 73, "shear_modulus_in_GPa": 48, "Young's_modulus_in_GPa": 119}, "structure": {"cell": {"a": 4.005}, "sites": [["K", "1a", 0, 0, 0], ["Mg", "1b", 0.5, 0.5, 0.5], ["F", "3c", 0, 0.5, 0.5]], "relaxed_in": "optB88-vdW", "starting_structure": "a measured one from the Crystallography Open Database"}, "notes_on_the_results": {"notes": ["Elastic constants in GPa (atoms relaxed under strains of about 1%): C₁₁ = 139, C₁₂ = 40.6, C₄₄ = 47.8.", "A polycrystal, by Hill's mean: bulk modulus 73.4 GPa, shear modulus 48.3 GPa, Young's modulus 119 GPa, Poisson's ratio 0.23."]}, "run_times": {"this_calculation": ["The learned potential PET-OMat, finite-difference Hessian to precondition DFT's relaxation, 2 runs (5 atoms): 1 s each on 4 vCPUs (Intel Xeon).", "VASP, optB88-vdW relaxation in a fixed cell for the elastic constants, 2 runs (5 atoms, 7×7×7 k-mesh, 1 step): 38 to 39 s each on 16 vCPUs (Intel Xeon).", "Together these used 21 vCPU-minutes."]}}